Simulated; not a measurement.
{"material": "amorphous Hf₅₈Al₃₀Zr₁₂ oxide", "family": "amorphous high-κ oxides", "design": {"base": "Hf", "second": "Al", "second_percent": 30, "third": "Zr", "third_percent": 12, "fourth": null, "fourth_percent": 0, "nitrogen": 0}, "nominal_atomic_percent": {"Al": 10.53, "Hf": 20.35, "O": 64.91, "Zr": 4.21}, "method": "One cell of this glass, which learned potentials quenched from the melt and DFT then relaxed. One cell's values scatter about the glass's. Springs kept the hot anions from pairing. So fast a quench leaves more disorder than a real glass has, and the composition may really crystallise or unmix. VASP then calculated the cells in r²SCAN+rVV10 at one k-point, without spin. A cell counts as relaxed if no force is over 0.15 eV/Å. A learned potential proposes how the ions follow a strain or a field, and directions in which it slides are pinned. That can leave one cell's modulus a fifth too high. The moduli are Voigt's averages, an upper bound. Neighbours are counted within 1.32 times the cation's usual distance to its three nearest anions, and their means are over the cations. The mean bond length averages each kind of bond's median. The formation energy is from the elements' crystals and molecules, whose runs had their own cutoff and k-meshes, with no correction. The electrons' responses are plain r²SCAN's. The spectrum is of independent electrons on a finer mesh, with the empty bands raised by HSE06's shift. Tauc's line is fitted where α is 30,000 to 200,000 per cm, and no gap is given where it ends well below the cells' lowest transitions. The index is at 633 nm, from ε∞ in a finite field, with that spectrum's dispersion.", "check_against_measurements": {"summary": "Against measurements on dense films and bulk glasses of oxides and oxynitrides, this method's mean error, and its root-mean-square error in a change, were: density 1% low and 5% (45 cases); Young's modulus 18% low and 21% (29 cases); index 1% high and 3% (34 cases); dielectric constant κ 3% low and 37% (76 cases); Tauc gap 13% low and 23% (31 cases, and 1 with no value). Over amorphous materials of all sorts, they were 1% high and 2% for 50 bond lengths, and 1% high and 13% for 53 coordination numbers. No formation energy or thermal conductivity was compared.", "properties": {"density": {"bar": "met", "least_change_taken_as_resolved": "12%"}, "Young's modulus": {"bar": "missed, with an error in a change of 21% (23% among films), against a bar of 11% and 64% for predicting no change", "least_change_taken_as_resolved": "26%"}, "refractive index": {"bar": "missed, with an error in a change of 4.1% among films, against a bar of 3.5% and 19% for predicting no change", "least_change_taken_as_resolved": "7%"}, "dielectric constant κ": {"bar": "missed, with an error in a change of 37% (45% among films), against a bar of 15% and 90% for predicting no change", "least_change_taken_as_resolved": "57%"}, "Tauc gap": {"bar": "missed, with an error in a change of 23%, against a bar of 9% and 39% for predicting no change", "least_change_taken_as_resolved": "26%"}, "mean bond length": {"bar": "missed, with an error in a change of 2.7% among films, against a bar of 2% and 22% for predicting no change", "least_change_taken_as_resolved": "4%"}, "mean coordination number": {"bar": "missed, with an error in a change of 13% (15% among films), against a bar of 10% and 69% for predicting no change", "least_change_taken_as_resolved": "17%"}}}, "atoms_in_the_cell": {"Al": 10, "Hf": 20, "O": 63, "Zr": 4}, "density_g_per_cm3": 7.397, "mean_coordination": 5.824, "mean_bond_length_angstrom": 2.037, "formation_energy_ev_per_atom": -3.562, "failures": ["It gave no elastic constants. They came out unstable, which this method's noise can cause."], "structure_from_the_learned_potential": {"cubic_cell_side_angstrom": 10.533, "positions_angstrom": {"Al": [[2.481, 8.969, 3.026], [4.657, 9.627, 4.802], [5.99, 0.331, 7.153], [2.015, 1.141, 7.18], [2.167, 3.314, 3.087], [1.793, 10.249, 9.357], [9.208, 8.55, 9.811], [1.908, 1.815, 0.63], [9.675, 2.634, 2.2], [7.588, 0.748, 1.668]], "Hf": [[7.828, 0.714, 9.277], [4.782, 5.757, 9.671], [9.151, 2.055, 6.575], [2.351, 7.171, 5.769], [4.158, 2.498, 8.939], [10.491, 3.425, 9.569], [7.414, 4.407, 4.055], [5.517, 5.551, 6.541], [4.507, 1.187, 2.153], [4.495, 5.252, 3.33], [5.376, 8.418, 1.617], [0.909, 1.134, 4.424], [4.161, 2.401, 5.334], [1.552, 7.188, 8.85], [10.449, 6.88, 3.762], [1.463, 6.093, 1.112], [10.286, 9.67, 1.68], [6.623, 3.368, 0.491], [7.48, 7.802, 4.104], [8.14, 5.876, 1.183]], "O": [[2.36, 3.294, 4.827], [10.117, 4.252, 7.548], [9.841, 0.383, 5.462], [5.617, 3.876, 5.158], [9.315, 8.477, 3.079], [4.936, 6.977, 7.876], [2.897, 2.837, 7.169], [8.229, 8.456, 5.8], [5.884, 8.897, 3.78], [7.637, 0.863, 7.093], [4.772, 0.786, 4.248], [0.357, 2.879, 0.945], [1.029, 5.656, 4.975], [4.222, 6.885, 2.28], [5.07, 1.778, 7.019], [1.464, 7.632, 2.489], [6.033, 10.155, 8.792], [2.365, 4.881, 2.351], [8.842, 9.584, 8.469], [2.868, 6.239, 10.18], [4.6, 3.864, 10.52], [2.614, 8.247, 7.38], [3.701, 1.488, 0.321], [3.19, 0.505, 8.468], [0.317, 2.868, 3.522], [6.269, 6.207, 4.619], [6.353, 2.107, 2.109], [8.415, 7.032, 10.015], [4.798, 4.425, 8.064], [8.684, 5.997, 4.08], [6.212, 2.172, 9.423], [7.153, 7.417, 1.997], [5.139, 7.875, 10.235], [3.223, 8.613, 4.569], [1.871, 2.677, 9.508], [10.123, 5.981, 1.859], [3.757, 9.701, 2.124], [4.102, 3.176, 3.14], [7.423, 5.571, 7.188], [9.218, 0.874, 2.501], [0.638, 2.186, 6.41], [10.191, 7.42, 8.002], [3.807, 5.852, 5.233], [2.051, 5.797, 7.425], [9.367, 1.964, 8.645], [2.536, 0.709, 5.521], [6.232, 4.811, 2.4], [2.288, 1.682, 2.416], [5.102, 9.525, 6.48], [0.231, 8.283, 0.097], [8.162, 1.874, 0.408], [0.509, 5.49, 9.822], [6.547, 5.411, 10.503], [0.834, 10.407, 7.854], [0.55, 8.145, 5.328], [8.674, 4.38, 10.029], [8.392, 3.119, 5.159], [6.124, 10.326, 1.448], [2.648, 8.772, 9.715], [1.034, 0.283, 0.319], [8.429, 3.901, 2.216], [1.094, 10.074, 3.187], [8.604, 9.87, 0.433]], "Zr": [[9.828, 9.193, 6.668], [1.388, 4.181, 6.412], [8.891, 5.769, 8.433], [4.411, 8.877, 8.541]]}}, "structure_relaxed_by_dft": {"cubic_cell_side_angstrom": 10.538, "positions_angstrom": {"Al": [[2.486, 8.934, 3.026], [4.701, 9.556, 4.838], [5.99, 0.352, 7.18], [1.981, 1.185, 7.089], [2.156, 3.205, 3.117], [1.79, 10.3, 9.294], [9.193, 8.606, 9.748], [1.926, 1.825, 0.634], [9.654, 2.68, 2.164], [7.61, 0.705, 1.689]], "Hf": [[7.82, 0.81, 9.303], [4.838, 5.754, 9.722], [9.143, 2.142, 6.605], [2.332, 7.231, 5.787], [4.146, 2.519, 8.946], [0.017, 3.48, 9.563], [7.359, 4.434, 4.042], [5.497, 5.553, 6.572], [4.521, 1.064, 2.178], [4.332, 5.095, 3.418], [5.382, 8.306, 1.678], [0.73, 1.04, 4.327], [4.141, 2.347, 5.309], [1.568, 7.226, 8.884], [10.472, 6.898, 3.723], [1.593, 6.021, 1.129], [10.301, 9.685, 1.593], [6.532, 3.366, 0.649], [7.519, 7.748, 4.087], [8.301, 5.904, 1.081]], "O": [[2.571, 3.639, 4.779], [10.123, 4.263, 7.533], [9.73, 0.411, 5.485], [5.505, 3.91, 5.152], [9.325, 8.465, 2.997], [4.973, 6.973, 7.929], [2.858, 2.847, 7.124], [8.226, 8.446, 5.788], [5.864, 8.77, 3.804], [7.601, 0.988, 7.149], [4.797, 0.688, 4.282], [0.358, 2.912, 0.937], [1.045, 5.716, 4.949], [4.218, 6.756, 2.31], [5.046, 1.781, 7.019], [1.551, 7.544, 2.497], [6.028, 10.199, 8.825], [2.439, 4.718, 2.295], [8.814, 9.663, 8.439], [2.924, 6.288, 10.167], [4.566, 3.887, 0.034], [2.657, 8.268, 7.412], [3.717, 1.473, 0.352], [3.156, 0.575, 8.419], [0.326, 2.876, 3.534], [6.382, 6.175, 4.727], [6.369, 2.001, 2.191], [8.404, 7.085, 9.958], [4.784, 4.417, 8.104], [8.738, 5.974, 4.025], [6.191, 2.198, 9.498], [7.16, 7.291, 2.012], [5.165, 7.854, 10.275], [3.197, 8.671, 4.595], [1.935, 2.751, 9.547], [10.239, 5.941, 1.84], [3.763, 9.615, 2.101], [4.082, 2.94, 3.139], [7.404, 5.54, 7.25], [9.283, 0.899, 2.515], [0.612, 2.249, 6.277], [10.204, 7.496, 8.017], [3.869, 6.025, 5.272], [2.005, 5.841, 7.415], [9.397, 2.02, 8.676], [2.438, 0.826, 5.379], [6.035, 4.622, 2.513], [2.197, 1.584, 2.422], [5.129, 9.518, 6.522], [0.201, 8.33, 0.062], [8.157, 1.924, 0.475], [0.585, 5.53, 9.819], [6.579, 5.366, 0.094], [0.83, 10.46, 7.781], [0.534, 8.194, 5.312], [8.782, 4.481, 10.003], [8.337, 3.148, 5.163], [6.17, 10.226, 1.525], [2.645, 8.835, 9.725], [1.016, 0.327, 0.251], [8.384, 3.953, 2.17], [1.067, 9.979, 3.139], [8.596, 9.93, 0.408]], "Zr": [[9.805, 9.22, 6.658], [1.409, 4.226, 6.364], [8.935, 5.805, 8.379], [4.448, 8.87, 8.583]]}}, "run_times": ["melt and quench on the learned potential PET-MAD-S 1.6 (with VASP's single points, to correct its pressure), 6 runs (97 to 102 atoms): 5,298 to 9,343 s each on 4 vCPUs (AMD EPYC).", "r²SCAN+rVV10 relaxation in VASP, 6 runs (97 to 102 atoms): 247 to 1,088 s each on 16 vCPUs (AMD EPYC, Intel Xeon).", "r²SCAN response to a field in VASP, 4 runs (97 to 102 atoms): 731 to 1,712 s each on 16 vCPUs (AMD EPYC, Intel Xeon).", "r²SCAN+rVV10 force constants in VASP, 4 runs (97 to 102 atoms): 454 to 725 s each on 16 vCPUs (AMD EPYC, Intel Xeon).", "r²SCAN+rVV10 elastic constants in VASP, 4 runs (97 to 102 atoms): 916 to 2,188 s each on 16 vCPUs (AMD EPYC, Intel Xeon).", "HSE06 levels in VASP, 4 runs (97 to 102 atoms): 140 to 167 s each on 16 vCPUs (AMD EPYC, Intel Xeon).", "r²SCAN optical spectrum in VASP, 4 runs (97 to 102 atoms): 523 to 1,137 s each on 16 vCPUs (AMD EPYC).", "r²SCAN+rVV10 elastic constants in VASP, with no result, 2 runs: 894 to 960 s each on 16 vCPUs (AMD EPYC, Intel Xeon)."]}